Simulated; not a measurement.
{"formula": "YScNi10", "space_group": "Pmmm", "property": "relaxed structure and formation energy", "method": {"name": "r²SCAN", "program": "dft", "known_error": "On magnetic metals in our tests, it missed measured formation enthalpies by 0.08 eV per atom and volumes by 2% on average. Its competing phases and elements may have used any of our builds. Put on one zero, their energies agreed within 0.13 meV per atom in nine of ten, but about one magnetic run in fifty ended in another state."}, "notes": ["A learned potential took the relaxation's first steps, and DFT finished it. No distortion of lower symmetry was looked for, except any that an order of spins or orbitals brings, so the crystal may be unstable against one.", "The hull is built from a list of measured and predicted phases of these elements, in the same method. Most of those were relaxed by a learned potential and then loosely by DFT, which in a few left the potential's cell as it was.", "In our tests the cohesive energies of 22 transition metals missed by 0.4 eV per atom on average, and a compound carries its elements' errors in proportion.", "The states at the Fermi level are averaged over about 0.1 eV.", "A label such as Ni1 counts that element's sites, in the structure's order.", "The formation energy is relative to hcp Y (ferromagnetic in r²SCAN, unlike the real metal; the moments lower that metal by about 40 meV per Y atom), hcp Sc (ferromagnetic in r²SCAN, unlike the real metal; the moments lower that metal by about 40 meV per Sc atom) and ferromagnetic fcc Ni.", "Our list of phases has no other structure of this formula, so none was compared.", "r²SCAN can give a metal moments that are too large, or that the real one lacks, and can choose the wrong order."], "values": {"formation_energy_eV_per_atom": -0.275, "energy_above_hull_meV_per_atom": 8, "cohesive_energy_eV_per_atom": 4.83, "band_gap_eV": 0.0, "states_at_fermi_level_per_eV_per_atom": 0.72, "unenhanced_sommerfeld_coefficient_mJ_per_K2_per_mol_of_atoms": 1.69, "density_g_per_cm3": 7.75, "volume_Å3_per_atom": 12.87, "magnetic_order": "ferromagnetic", "kind_of_order_is_decided_in_this_method": true, "net_moment_μB_per_formula_unit": 3.79, "dimensions_of_bonding": 3, "is_polar": false, "nearest_neighbours_Å": {"Ni–Ni": 2.36, "Sc–Ni": 2.69, "Y–Ni": 2.79}, "neighbours": {"Y": "18 Ni at 2.79 to 3.11 Å", "Sc": "18 Ni (6 at 2.69 to 2.73 and 12 at 3.06 to 3.09 Å)", "Ni1": "8 Ni at 2.36 Å and 4 Sc at 3.09 Å [icosahedron]", "Ni2": "8 Ni (4 at 2.41 and 4 at 2.44 Å) and 4 Y at 3.09 Å [icosahedron]", "Ni3": "9 Ni at 2.36 to 2.75 Å, 2 Sc at 2.73 Å and 1 Y at 2.81 Å", "Ni4": "9 Ni (6 at 2.38 to 2.44 and 3 at 2.75 to 2.90 Å), 1 Sc at 2.69 Å and 2 Y at 2.79 Å", "Ni5": "8 Ni at 2.36 to 2.41 Å, 2 Sc at 3.06 Å and 2 Y at 3.11 Å [icosahedron]"}, "shortest_distances_of_other_pairs_Å": {"Y–Y": 3.92, "Sc–Sc": 3.92}, "lowest_mixture_of_other_formulas": [{"formula": "YNi5", "space_group": "P6/mmm", "share_of_atoms": 0.5, "formation_energy_eV_per_atom": -0.292, "structure_is_from": "the Materials Project"}, {"formula": "ScNi4", "space_group": "C2/m", "share_of_atoms": 0.417, "formation_energy_eV_per_atom": -0.329, "structure_is_by_analogy": true}, {"formula": "Ni", "share_of_atoms": 0.083}], "energy_above_that_mixture_meV_per_atom": 8}, "structure": {"cell": {"a": 3.916, "b": 4.77, "c": 8.27}, "sites": [["Y", "1a", 0, 0, 0], ["Sc", "1g", 0, 0.5, 0.5], ["Ni", "1d", 0.5, 0, 0.5], ["Ni", "1f", 0.5, 0.5, 0], ["Ni", "2q", 0, 0, 0.3402], ["Ni", "2r", 0, 0.5, 0.1753], ["Ni", "4v", 0.5, 0.2516, 0.2541]], "relaxed_in": "r²SCAN", "before_relaxation": {"source": "a calculated one from the Alexandria database", "space_group": "Pmmm", "cell": {"a": 3.965, "b": 4.815, "c": 8.34}, "sites": [["Y", "1a", 0, 0, 0], ["Sc", "1g", 0, 0.5, 0.5], ["Ni", "1d", 0.5, 0, 0.5], ["Ni", "1f", 0.5, 0.5, 0], ["Ni", "2q", 0, 0, 0.3403], ["Ni", "2r", 0, 0.5, 0.1757], ["Ni", "4v", 0.5, 0.2514, 0.2539]]}}, "notes_on_the_results": {"notes": ["The relaxed crystal is itself among the listed phases, one from Alexandria."]}, "run_times": {"relaxation_and_ground_state": ["The learned potential PET-OMat, first guess at the structure, which DFT may not use (12 atoms): 10 s on 4 vCPUs (AMD EPYC).", "r²SCAN single point, 3 runs (12 atoms): from 15 s (280 k-points, light settings) to 21 s (576 k-points) on 4 vCPUs (AMD EPYC), summing to 54 s.", "r²SCAN single point, 22 runs (spin-polarised): from 10 s (12 atoms, 280 k-points, light settings) to 91 s (24 atoms, 160 k-points, light settings) on 16 vCPUs (AMD EPYC), summing to 11 min.", "r²SCAN relaxation, 2 runs (12 atoms): 20 s (576 k-points, 5 steps) and 21 s (252 k-points, spin-polarised, 4 steps) on 16 vCPUs (AMD EPYC).", "r²SCAN single point, 13 runs (spin-polarised, light settings): from 71 s (24 atoms, 160 k-points) to 4.9 min (12 atoms, 280 k-points) on 16 vCPUs (AMD EPYC), summing to 28 min.", "r²SCAN single point with band energies (12 atoms, 576 k-points, bands at 254 k-points, spin-polarised): 34 s on 16 vCPUs (AMD EPYC).", "Together these used 11 vCPU-hours."]}}